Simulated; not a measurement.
{"formula": "C8H6Cl4CuN4", "space_group": "P2_1/c", "property": "refractive index and optical absorption", "method": {"name": "r²SCAN+rVV10 by independent particles, moved to HSE06's gap, without excitons, local fields, phonons or spin–orbit coupling", "program": "dft", "known_error": "We have no test on magnets, and in our tests on 54 other crystals with direct gaps over 1.2 eV, it missed the refractive index measured below the gap by 3% on average."}, "notes": ["The onsets share the error of HSE06's gap. In our tests on 44 magnetic insulators of 3d metals, HSE06 missed the measured gap, mostly an edge of absorption, by 0.7 eV on average, and was usually too wide.", "The remaining notes are on the crystal's structure and ground state.", "r²SCAN binds monovalent Cu in halides too weakly against divalent Cu and the metal, by 0.3 to 0.5 eV for each Cu atom in our tests against measurement. So it makes the real CuCl, CuBr and CuI unstable, and halides with less Cu too stable.", "Without a U, the gap in r²SCAN+rVV10 of a compound with moments on an open d shell can be several times too narrow.", "r²SCAN+rVV10 can choose the wrong magnetic order, or give one to a crystal that really has none."], "caution": "Some of these results are doubtful; see the notes after them.", "values": {"refractive_index_at_long_wavelengths": 1.81, "electronic_permittivity": 3.29, "refractive_index_at_589_nm": 1.86, "refractive_index_at_589_nm_by_polarisation": {"nearly perpendicular to the bc plane": 1.67, "at 5° from c": 1.9, "along b": 1.99}, "birefringence_at_long_wavelengths": 0.301, "birefringence_at_589_nm": 0.323, "abbe_number": 27, "onset_of_direct_absorption_at_1_per_μm_eV": 3.39, "onset_above_band_gap_eV": 0.09, "onset_of_direct_absorption_at_10_per_μm_eV": 5.13, "direct_absorption_at_589_nm_per_μm": 0, "efficiency_of_an_ideal_solar_cell_0.5_μm_thick_by_direct_absorption_percent": 1.2}, "structure": {"cell": {"a": 3.661, "b": 9.796, "c": 15.956, "beta": 99.34}, "sites": [["Cu", "2a", 0, 0, 0], ["C", "4e", 0.0115, 0.1248, 0.1688], ["C", "4e", 0.04, 0.231, 0.2272], ["C", "4e", 0.1586, 0.2258, 0.568], ["C", "4e", 0.1947, 0.1235, 0.6294], ["N", "4e", 0.0665, 0.1485, 0.0891], ["N", "4e", 0.1313, 0.1426, 0.7073], ["H", "4e", 0.0127, 0.7147, 0.2086], ["H", "4e", 0.0591, 0.522, 0.3148], ["H", "4e", 0.2034, 0.2085, 0.5036], ["Cl", "4e", 0.3259, 0.5386, 0.103], ["Cl", "4e", 0.4384, 0.6274, 0.5823]], "relaxed_in": "r²SCAN+rVV10", "starting_structure": "a measured one from the Crystallography Open Database"}, "ground_state": {"method": "r²SCAN+rVV10", "program": "dft", "energy_above_hull_meV_per_atom": 276, "magnetic_order": "antiferromagnetic"}, "notes_on_the_results": {"notes": ["Every transition is moved up by 1.85 eV, which makes the least direct gap 3.36 eV, as in HSE06. The band gap in HSE06 is 3.30 eV, and without phonons nothing is absorbed between the two.", "The transition across r²SCAN+rVV10's least direct gap is forbidden or nearly so: its Kane energy 2|p|²/m is under 0.01 eV. The first transition at that point whose mean Kane energy is 1 eV or more lies 1.88 eV higher.", "Some polarisation reaches 1 per μm at 3.37 eV, but from 3.77 to 4.01 eV none does, and only at 4.24 eV do they all. The first polarisation lies nearly perpendicular to the bc plane and the last at 40° from c, 56° apart. In between, the strongest absorption falls back to 0.37 per μm, at 3.96 eV.", "Up to 10 eV, the mean ε₂, smoothed by 0.1 eV, has 5 peaks, of which the lowest in energy and the most prominent are 0.34 at 4.3 eV, 3.7 at 5.9 eV, 4.5 at 7.0 eV and 3.3 at 8.9 eV.", "The shift exceeds the gap that it corrects, so the strength of the absorption near the edge is uncertain. Where that absorption is strong, the index is uncertain too, even at long wavelengths. In a magnet one shift for all transitions is crude, and those within an ion's own shell, which colour many such crystals, are missing. Local fields, which are strong in a molecule or a molecular ion, would lower the index most along its bonds, and can halve the birefringence.", "A weaker band lies below the main absorption, and the onset at 1 per μm may be either's."]}, "run_times": {"this_property": ["HSE06 single point with band energies (92 atoms, 4 k-points, bands at 6 k-points, spin-polarised): 2.5 min on 32 vCPUs (Intel Xeon).", "r²SCAN+rVV10 single point with independent-particle optics (92 atoms, 36 k-points, 461 bands, k·p interpolation between the k-points, spin-polarised): 8.2 min on 16 vCPUs (Intel Xeon).", "r²SCAN+rVV10 single point with independent-particle optics (92 atoms, 36 k-points, 1 k-point for the optics, 125 empty bands, spin-polarised): 2.6 min on 16 vCPUs (Intel Xeon).", "Together these used 4.2 vCPU-hours."]}}